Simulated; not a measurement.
{"formula": "Ba5Sb5As2", "space_group": "C2/m", "property": "Mössbauer parameters", "of": {"nucleus": "121Sb"}, "method": {"name": "r²SCAN+rVV10", "program": "dft", "known_error": "In our tests its isomer shifts missed 16 measured ones by 0.5 mm/s on average, and its quadrupole couplings missed 83 measured ones of various elements, three of them Sb's, by 10% in the median."}, "notes": ["The parameters are for atoms at rest. Velocities are for the γ ray of 37.13 keV. The coupling is eQVzz, for the ground level's tabulated quadrupole moment Q of −543 mb (Stone, IAEA, INDC(NDS)-0833, 2021). A site's number counts its element's sites in the structure's order.", "The isomer shift is against InSb, from the density at the nucleus by a straight line that is fitted to the measured shifts of 16 sites. In our tests that line put InSb itself at +0.47 mm/s, and not at zero. How well it ranks similar crystals hasn't been tested.", "Spin–orbit coupling is left out, which can move the gradients at and beside Sb. In our tests it moved some heavy elements' by next to nothing, and Bi's in Bi₂Se₃ by over half."], "values": {"sites": {"Sb1": {"isomer_shift_mm_per_s": -1.21, "quadrupole_coupling_mm_per_s": -21.33, "Vzz_1e21_V_per_m2": 48.7, "asymmetry": 0.18, "Vzz_axis": "towards a neighbouring Sb"}, "Sb2": {"isomer_shift_mm_per_s": -1.18, "quadrupole_coupling_mm_per_s": 14.99, "Vzz_1e21_V_per_m2": -34.2, "asymmetry": 0.29, "Vzz_axis": "at 83° to its shortest bond (to As)"}, "Sb3": {"isomer_shift_mm_per_s": 0.23, "quadrupole_coupling_mm_per_s": -14.93, "Vzz_1e21_V_per_m2": 34.0, "asymmetry": 0.16, "Vzz_axis": "towards a neighbouring As"}}, "mean_isomer_shift_mm_per_s": -0.62}, "structure": {"cell": {"a": 17.149, "b": 4.798, "c": 12.806, "beta": 126.58}, "sites": [["Ba", "2a", 0, 0, 0], ["Ba", "4i", 0.308, 0, 0.4182], ["Ba", "4i", 0.3769, 0, 0.1861], ["Sb", "2c", 0, 0, 0.5], ["Sb", "4i", 0.0573, 0, 0.3142], ["Sb", "4i", 0.3005, 0, 0.8664], ["As", "4i", 0.3732, 0, 0.7275]], "relaxed_in": "r²SCAN+rVV10", "starting_structure": "a calculated one from the Alexandria database"}, "ground_state": {"method": "r²SCAN+rVV10", "program": "dft", "energy_above_hull_meV_per_atom": 113, "magnetic_order": "none"}, "notes_on_the_results": {"notes": ["By Löwdin's projections, Sb1's valence shell holds 1.67 s and 3.55 p electrons, of which the p orbital along the axis of Vzz holds 0.83 electrons, and the two across it 1.36 each on average; Sb2's valence shell holds 1.61 s and 3.41 p electrons, of which the p orbital along the axis of Vzz holds 1.38 electrons, and the two across it 1.02 each on average; Sb3's valence shell holds 1.57 s and 3.69 p electrons, of which the p orbital along the axis of Vzz holds 0.96 electrons, and the two across it 1.37 each on average. These counts move charge from anions to cations, so they compare only between sites with like neighbours, and to about 0.03 electron. In our tests such counts followed large changes of a gradient, but not always those of about 10%. In a few test crystals an s electron was worth about −19 mm/s of shift, and a p electron +1."]}, "run_times": {"this_property": ["r²SCAN+rVV10 single point with electric field gradients, 2 runs (12 atoms): 14 s (240 k-points) and 33 s (450 k-points) on 16 vCPUs (Intel Xeon).", "r²SCAN+rVV10 single point (12 atoms, 240 k-points): 46 s on 16 vCPUs (Intel Xeon).", "Together these used 25 vCPU-minutes."]}}